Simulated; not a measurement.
{"formula": "Ta2O5", "space_group": "Cm", "property": "point defect", "of": {"defect": "Ti on Ta's site", "site": ["Ta", "2a", 0.4796, 0, 0.4523]}, "method": {"name": "HSE06 supercell at one k-point, with the atoms held where r²SCAN left them after a search in PBEsol, and corrected for its size", "program": "VASP 6.6.1, with our DFT code for the band gap and the permittivities, and pydefect 0.10.1 for the correction", "known_error": "Only two deep acceptors' levels were checked, which were 0.06 and 0.13 eV deeper than measured; it binds localised holes less deeply than our study in r²SCAN, by up to 2 eV in the widest gaps."}, "notes": ["Where Ti has a partly filled d or f shell, its levels are less sure, since its structures and spins come from semilocal functionals, and a hybrid too can misplace such a shell.", "This Ti has no valence electron left to give once the defect's charge is −1, so at +1 the further holes are on the host's atoms. Only the nearest neighbours are listed, so longer bonds may be left out.", "In such a compound of Ta, HSE06's gap may be too wide as well as too narrow, and the levels' depths err with it.", "The remaining notes are on the crystal's structure and ground state.", "In a wide-gap oxide of Ti, V, Nb, Ta, Mo or W, the gap in r²SCAN is typically 0 to 15% below the measured edge of absorption, by our tests."], "caution": "Some of these results are doubtful; see the notes after them.", "values": {"host_band_gap_eV": 4.64, "stable_charges": null, "transition_levels": [{"charges": "+1/-1", "above_valence_band_eV": null, "below_conduction_band_eV": null}, {"charges": "-1/-2", "above_valence_band_eV": 4.1, "below_conduction_band_eV": 0.53}]}, "structure": {"cell": {"a": 12.646, "b": 6.989, "c": 7.149, "beta": 121.84}, "sites": [["Ta", "2a", 0, 0, 0], ["Ta", "2a", 0.0483, 0, 0.5536], ["Ta", "2a", 0.4796, 0, 0.4523], ["Ta", "2a", 0.5438, 0, 0.0457], ["Ta", "4b", 0.2739, 0.2641, 0.0405], ["O", "2a", 0.0739, 0, 0.3191], ["O", "2a", 0.3158, 0, 0.161], ["O", "2a", 0.5091, 0, 0.7393], ["O", "2a", 0.5946, 0, 0.3662], ["O", "2a", 0.7285, 0, 0.1449], ["O", "2a", 0.8262, 0, 0.9457], ["O", "2a", 0.9562, 0, 0.7042], ["O", "4b", 0.1249, 0.208, 0.0603], ["O", "4b", 0.165, 0.1949, 0.737], ["O", "4b", 0.4238, 0.2005, 0.9943], ["O", "4b", 0.4255, 0.269, 0.3751]], "relaxed_in": "r²SCAN", "starting_structure": "a calculated one from the Materials Project"}, "ground_state": {"method": "r²SCAN", "program": "our DFT code", "energy_above_hull_meV_per_atom": 56, "magnetic_order": "none"}, "notes_on_the_results": {"notes": ["Charges from +1 to −2 were calculated, in a supercell of 84 atoms whose images lie 10.0 Å apart. There, at one mean-value k-point, away from Γ, VASP relaxed 13 defect structures with PBEsol, and then, with r²SCAN, the best at each charge that the defect held. A relaxation stops, often at its first step in the second functional, once it is predicted to gain under 4 meV more in the first or 8 meV in the second, and that gain is counted. One that runs out of steps may have up to 50 meV left. The size correction (after Kumagai and Oba) uses a static permittivity of 22 to 33 by axis. Of three sites it is on the one that is lowest at a charge of −1, by 0.40 and 0.80 eV in PBEsol. Its other charges were started only there, and on another site its levels may differ. Of the five sites that Ta has, only three were calculated.", "VASP then ran HSE06 on four of the defect's structures and on the perfect cell, with the atoms held. Those are the states that were stable in r²SCAN or might become so, with any other spin that lay lowest in PBEsol but that neither of the two could hold, and the hybrid hasn't tested any other charge. The valence-band top is the perfect cell's highest level, moved by r²SCAN's step from its k-point to the true top, and the gap of 4.6 eV is HSE06's by our DFT code. These values leave out spin–orbit coupling, which narrows the ground state's gap by 0.04 eV.", "The study in r²SCAN has these doubts. A hole traps itself beside it by 0.75 eV, and in the perfect crystal by 0.72 eV, so the defect hardly binds it, and the energy and levels at a charge of 0 aren't counted. The hybrid ran only on its structures, so a level beside a charge of 0 isn't settled here either.", "As the Fermi level rises through the gap, the defect's charge seems to go from +1 to −1, then −2. (+1/−1) isn't settled, and came out 0.72 eV above the valence-band top and 3.92 eV below the conduction-band bottom. It takes more than one electron at once, but there the charge 0 lies 0.08 eV higher, so near that a negative U isn't shown. (−1/−2) lies 4.10 eV above the valence-band top and 0.53 eV below the conduction-band bottom.", "Counting from the valence-band top, the study from r²SCAN's energies, in the same gap, has (+1/0) unsettled at 0.49 eV; (0/−1) at 0.75 eV; (−1/−2) at 4.18 eV. That study's energy at a charge of 0 isn't plain r²SCAN's, whose self-interaction tends to spread a carrier. The trapped hole's energy is taken from its orbital, as calculated in the same structure without that carrier. Not all of that study's levels are settled.", "At a charge of −1, it has 5 O at 1.81 to 1.99 Å, where Ta had 5 O at 1.85 to 2.02 Å. At a charge of −2, with one unpaired electron and 81% of the atoms' spin on one Ti, it has 5 O at 1.86 to 2.06 Å, where Ta had 5 O at 1.85 to 2.02 Å. At a charge of +1, it has 5 O at 1.76 to 2.03 Å, where Ta had 5 O at 1.85 to 2.02 Å, and lies 0.4 Å off the site, and one O atom has moved 0.9 Å off its site, and two O have formed a bond of 1.50 Å.", "At a charge of −2, HSE06 leaves a force of 1.1 eV/Å, net of any in the perfect cell, on an atom, so that state might gain up to some tenths of an eV by relaxing. With self-interaction taken out, the study in r²SCAN traps a hole 0.75 eV from the valence-band top, at a charge of 0. Methods can differ by half an eV or more on such a carrier, even on one structure.", "The remaining notes are on the crystal's structure and ground state.", "The crystal lies 56 meV per atom above another structure of this formula, one built by analogy with a form of Nb₂O₅, in space group C2/c.", "Another structure of this formula, one from the Materials Project in space group C2/m, lies 42 meV per atom below the crystal."]}, "run_times": {"this_property": ["Our DFT code, r²SCAN single point (21 atoms, 48 k-points): 16 s on 4 vCPUs (AMD EPYC).", "Our DFT code, HSE06 single point with band energies (21 atoms, 3×3×3 k-mesh, bands at 6 k-points): 1.9 min on 16 vCPUs (AMD EPYC).", "Our DFT code, r²SCAN single point with band energies (21 atoms, 75 k-points, bands at 4 k-points): 26 s on 4 vCPUs (AMD EPYC).", "Our DFT code, r²SCAN DFPT Γ-point phonons, permittivity and Born charges with their ground state (21 atoms, 48 k-points, further k-points of its own for the field's response): 69 s on 16 vCPUs (AMD EPYC).", "pydefect, finite-size charge corrections, 25 runs: 2 to 4 s each on 4 vCPUs, summing to 65 s.", "Its runs, timed or not, include those on the perfect crystal, and the semilocal search for the defect's structures."]}}